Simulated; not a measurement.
{"formula": "Na3CdIn3Br8", "space_group": "R-3m", "property": "band gap", "method": {"name": "HSE06, without phonons or spin–orbit coupling, but for the values that name the coupling", "program": "dft", "known_error": "In our tests on 31 oxides and halides of Zn, Cd, Ga, In, Ge, Sn or Sb, HSE06's gap was nearly always narrower than the measured one, by 0.55 eV on average."}, "notes": ["Coordinates of k are in the reciprocal axes of the conventional cell."], "structure": {"cell": {"a": 8.416, "c": 23.102}, "sites": [["Na", "9d", 0.5, 0, 0.5], ["Cd", "3b", 0, 0, 0.5], ["In", "9e", 0.5, 0, 0], ["Br", "6c", 0, 0, 0.2381], ["Br", "18h", 0.1587, 0.8413, 0.5687]], "relaxed_in": "r²SCAN+rVV10", "starting_structure": "a calculated one from the Alexandria database"}, "values": {"band_gap_eV": 2.88, "gap_type": "indirect", "valence_top_at": "zone-boundary point k = (0, 0, 1.5)", "conduction_bottom_at": "Γ", "least_direct_gap_eV": 3.43, "least_direct_gap_at": "zone-boundary point k = (0, 0, 1.5)", "band_gap_with_spin_orbit_eV": 2.85}, "ground_state": {"method": "r²SCAN+rVV10", "program": "dft", "energy_above_hull_meV_per_atom": 48, "band_gap_eV": 2.42, "magnetic_order": "none"}, "notes_on_the_results": {"notes": ["The gap with spin–orbit coupling is HSE06's, less the 0.03 eV that the coupling takes from the gap in r²SCAN on this structure."]}, "run_times": {"this_property": ["HSE06 single point with band energies (15 atoms, 25 k-points, bands at 3 k-points): 37 s on 16 vCPUs (Intel Xeon).", "r²SCAN single point, 2 runs (15 atoms): 8 s (25 k-points) and 16 s (108 k-points) on 4 vCPUs (Intel Xeon).", "r²SCAN single point with band energies (15 atoms, 25 k-points, bands at 36 k-points): 13 s on 16 vCPUs (Intel Xeon).", "r²SCAN single point with band energies (15 atoms, 25 k-points, bands at 24 k-points): 18 s on 4 vCPUs (Intel Xeon).", "r²SCAN+SOC single point with band energies (15 atoms, 25 k-points, with a search for the band edges over many further k-points): 21 s on 16 vCPUs (Intel Xeon).", "Together these used 22 vCPU-minutes.", "Of these, the runs added for a study of the band edges with spin–orbit coupling (methods run: r²SCAN, r²SCAN+SOC) used 12 vCPU-minutes.", "A calculation may also rest on runs that weren't added for it."]}}